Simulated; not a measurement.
{"formula": "Na3Ga3VO8", "space_group": "C2/m", "property": "effective masses", "method": {"name": "r²SCAN+U without spin–orbit coupling or phonons, as the bare bands' conductivity masses, averaged over each edge's carriers at 300 K", "program": "The DFT code and BoltzTraP2 26.3.1"}, "notes": ["A carrier's mass is the harmonic mean over directions.", "The distance to the next band is the least at one k-point, among the states within 0.1 eV of the edge.", "The masses are averaged over magnetic domains.", "The moments are held in their order, which a real crystal may have lost at 300 K. Another order, even of nearly the same energy, can halve or double a heavy mass.", "Values are capped at 50 mₑ. A heavier mass is only rough, and the interpolation's noise can make it far too light.", "These masses can depend strongly on the U, and with the same U two codes differed by a quarter in one of our tests. Real carriers in such a crystal may hop as small polarons, which are left out.", "The remaining notes are on the crystal's structure and ground state.", "r²SCAN+U can choose the wrong magnetic order, or give one to a crystal that really has none.", "A U can give moments to a compound with one d electron that really has none, as it does the metal SrVO₃, and VO₂, whose ions really pair."], "caution": "Some of these results are doubtful; see the notes after them.", "values": {"electron_mass_mₑ": 6.1, "electron_masses_by_direction_mₑ": {"along a": 2.9, "along b": 8.0, "normal to the ab plane": 44}, "electron_density_of_states_mass_mₑ": 8.2, "effective_density_of_conduction_states_at_300_K_per_cm3": 5.8e+20, "distance_to_the_next_conduction_band_of_its_spin_eV": 0.09, "hole_mass_mₑ": 18, "hole_masses_by_direction_mₑ": {"along a": 9.4, "along b": 18, "normal to the ab plane": "over 50"}, "hole_density_of_states_mass_mₑ": 13, "effective_density_of_valence_states_at_300_K_per_cm3": 1.2e+21, "distance_to_the_next_valence_band_of_its_spin_eV": 1.25}, "structure": {"cell": {"a": 10.153, "b": 5.944, "c": 6.391, "beta": 122.18}, "sites": [["Na", "2a", 0, 0, 0], ["Na", "4e", 0.25, 0.25, 0], ["Ga", "2d", 0, 0.5, 0.5], ["Ga", "4f", 0.25, 0.25, 0.5], ["V", "2c", 0, 0, 0.5], ["O", "4i", 0.22, 0, 0.6923], ["O", "4i", 0.2663, 0, 0.309], ["O", "8j", 0.0183, 0.2471, 0.3094]], "relaxed_in": "r²SCAN+U (U = 1 eV on V)", "starting_structure": "a calculated one from the Alexandria database"}, "ground_state": {"method": "r²SCAN+U", "program": "dft", "energy_above_hull_meV_per_atom": 56, "magnetic_order": "antiferromagnetic"}, "notes_on_the_results": {"notes": ["Holes: 9.41 mₑ along a, 18.2 along b and 120 normal to the ab plane, with a harmonic mean of 17.7. Their density-of-states mass, with all bands and valleys, is 12.8 mₑ. At the edge's own wavevector, the next band of its spin lies 1.43 eV lower. Among the states within 0.1 eV of the edge, that vertical distance falls to about 1.25 eV.", "The gap of these bands, 1.36 eV, is well under HSE06's, 2.97, but HSE06 can overstate the gaps of such compounds, so either may be the nearer.", "The magnetic cell is twice as large as the crystal's primitive cell. That folds the bands, so the next band can be the same one, brought from another wavevector."], "on_the_method": {"known_error": "We have no test on magnets or on bands as narrow as its electrons' and holes', whose masses depend strongly on the functional and the U, and whose real carriers often hop as small polarons."}}, "run_times": {"this_property": ["r²SCAN+U single point with band energies, 4 runs (30 atoms, 144 k-points, spin-polarised): from 86 s (bands at 85 k-points) to 2.8 min (bands at 289 k-points) on 16 vCPUs (Intel Xeon), summing to 9.2 min.", "BoltzTraP2, band interpolation and Boltzmann transport (30 atoms, 6 bands, 350 irreducible k-points): 3 s on 4 vCPUs (Intel Xeon).", "Together these used 2.5 vCPU-hours."]}}